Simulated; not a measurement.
{"formula": "Mg2PtGa6", "space_group": "C2/m", "property": "plasma frequency and Fermi velocity", "method": {"name": "r²SCAN", "program": "The DFT code and BoltzTraP2 26.3.1", "known_error": "In our tests on 28 metals, its plasma frequencies missed the measured ones by 13% in the median and were mostly too high, most of all in the magnets Fe and FeSn, at 1.7 and 2.6 times the measured."}, "notes": ["BoltzTraP2 interpolated the bands from 1037 irreducible k-points. The sums over the Fermi surface are at 300 K, without spin–orbit coupling. The plasma frequency is Drude's, unscreened. All electrons are taken to have one mean free path λ, which isn't calculated. Correlations that make electrons heavier are left out."], "structure": {"cell": {"a": 9.367, "b": 5.373, "c": 6.249, "beta": 90.41}, "sites": [["Mg", "4i", 0.3342, 0, 0.0872], ["Pt", "2a", 0, 0, 0], ["Ga", "4i", 0.1704, 0, 0.6726], ["Ga", "8j", 0.0864, 0.257, 0.3299]], "relaxed_in": "r²SCAN", "starting_structure": "a calculated one from the Alexandria database"}, "values": {"plasma_frequency_eV": 5.96, "rms_fermi_velocity_1e5_m_per_s": 8.6, "resistivity_times_mean_free_path_1e-16_ohm_m2": 12.5, "lowest_plasma_frequency_eV": 5.23, "highest_plasma_frequency_eV": 6.37, "resistivity_times_mean_free_path_along_best_axis_1e-16_ohm_m2": 11.2, "resistivity_times_mean_free_path_along_worst_axis_1e-16_ohm_m2": 15.3}, "ground_state": {"method": "r²SCAN", "program": "dft", "energy_above_hull_meV_per_atom": 85, "magnetic_order": "none"}, "notes_on_the_results": {"notes": ["The plasma frequency is 6.37 eV along a, 6.21 along b and 5.23 along c, with a root mean square of 5.96. On their own k-mesh, these sums have 0.32 states per eV and atom at the Fermi level.", "The resistivity times λ is 11.2 × 10⁻¹⁶ Ω m² along a, 11.7 along b and 15.3 along c, with a harmonic mean of 12.5.", "The remaining notes are on the crystal's structure and ground state.", "The crystal's structure is within 0.1 Å of space group P-3m1."]}, "run_times": {"this_property": ["r²SCAN single point with band energies, 5 runs (9 atoms, 300 k-points): from 9 s (bands at 355 k-points) to 36 s (bands at 320 k-points) on 16 vCPUs, summing to 97 s.", "BoltzTraP2, band interpolation and Boltzmann transport, 3 runs (9 atoms, 4 bands): from 7 s (140 irreducible k-points) to 11 s (1,037 irreducible k-points) on 4 vCPUs (AMD EPYC), summing to 26 s.", "Together these used 28 vCPU-minutes."]}}